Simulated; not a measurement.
{"series": "Capture at the levels of Nb_Ga in wurtzite GaN", "what_changes": "the charge", "about": "These values are gathered from the members' own records, and the series may have further members that aren't given here. A pair of members is compared in the methods that have both. The methods disagree on it if two put it in opposite orders, each by more than any stated margin, and it's otherwise too close to tell if one is within that margin. Signs are counted likewise. A percentage is null where the mean size is within the margin. Agreement between methods doesn't show that they're right.", "quantities": [{"quantity": "the level above the valence band, in eV", "methods_and_checks": ["DFT, in supercells of 120 to 224 sites, with the screened hybrid HSE06, r²SCAN with 1/ε∞ of exact exchange (DD-r²SCAN), the middle-range hybrid HISS and plain r²SCAN. Each has its own band edges and its own curves, along the line between the two charges' minima. A small v is a vacancy. HSE06's levels passed their lab check, missing 55 measured ones, mostly in Si, Ge and GaN, by 0.13 eV on average (10% of the gap), while HISS's and r²SCAN's failed it. HSE06's differences within a host missed by 0.14 eV, nearly their own mean size, its only three in oxides were about 0.4 eV too shallow, and no gate oxide or silicon nitride was checked."], "members": [{"member": "(+2/+1)", "HSE06": 2.36, "DD-r²SCAN": 2.54, "HISS": 2.56, "r²SCAN": 1.91}, {"member": "(+1/0)", "note": "It's outside the gap in r²SCAN.", "HSE06": 3.04, "DD-r²SCAN": 3.18, "HISS": 3.29, "r²SCAN": 2.51}], "agreement": {"margin": 0.03, "all methods": {"on_each_member's_sign": {"disagree": 0}, "on_each_pair's_order": {"disagree": 0}}, "DD-r²SCAN against HSE06": {"on_each_member's_sign": {"disagree": 0}, "on_each_pair's_order": {"disagree": 0}, "mean_difference": 0.16, "mean_absolute_difference_as_percent_of_the_mean_size": 5.9, "mean_absolute_difference_in_changes_between_members_as_percent_of_their_mean_size": 5.9}, "HISS against HSE06": {"on_each_member's_sign": {"disagree": 0}, "on_each_pair's_order": {"disagree": 0}, "mean_difference": 0.225, "mean_absolute_difference_as_percent_of_the_mean_size": 8.3, "mean_absolute_difference_in_changes_between_members_as_percent_of_their_mean_size": 7.4}, "r²SCAN against HSE06": {"on_each_member's_sign": {"disagree": 0}, "on_each_pair's_order": {"disagree": 0}, "mean_difference": -0.49, "mean_absolute_difference_as_percent_of_the_mean_size": 18.1, "mean_absolute_difference_in_changes_between_members_as_percent_of_their_mean_size": 11.8}}}, {"quantity": "the mean of the two charges' relaxation energies, in eV", "methods_and_checks": ["DFT, in supercells of 120 to 224 sites, with the screened hybrid HSE06, r²SCAN with 1/ε∞ of exact exchange (DD-r²SCAN), the middle-range hybrid HISS and plain r²SCAN. Each has its own band edges and its own curves, along the line between the two charges' minima. A small v is a vacancy. These missed their lab check: 20 in HSE06, mostly in GaN, were too large by 0.17 eV on average (53% of their mean), as an offset and not a factor, though changes within a host were good to 28%."], "members": [{"member": "(+2/+1)", "HSE06": 0.66, "DD-r²SCAN": 0.68, "HISS": 0.74, "r²SCAN": 0.59}, {"member": "(+1/0)", "note": "r²SCAN's rests on an extended curve.", "HSE06": 0.62, "DD-r²SCAN": 0.64, "HISS": 0.7, "r²SCAN": 0.54}], "agreement": {"margin": 0.03, "all methods": {"on_each_member's_sign": {"disagree": 0}, "on_each_pair's_order": {"disagree": 0}}, "DD-r²SCAN against HSE06": {"on_each_member's_sign": {"disagree": 0}, "on_each_pair's_order": {"disagree": 0}, "mean_difference": 0.02, "mean_absolute_difference_as_percent_of_the_mean_size": 3.1, "mean_absolute_difference_in_changes_between_members_as_percent_of_their_mean_size": 0.0}, "HISS against HSE06": {"on_each_member's_sign": {"disagree": 0}, "on_each_pair's_order": {"disagree": 0}, "mean_difference": 0.08, "mean_absolute_difference_as_percent_of_the_mean_size": 12.5, "mean_absolute_difference_in_changes_between_members_as_percent_of_their_mean_size": 0.0}, "r²SCAN against HSE06": {"on_each_member's_sign": {"disagree": 0}, "on_each_pair's_order": {"disagree": 0}, "mean_difference": -0.075, "mean_absolute_difference_as_percent_of_the_mean_size": 11.7, "mean_absolute_difference_in_changes_between_members_as_percent_of_their_mean_size": 25.0}}}, {"quantity": "the classical barrier to capturing an electron, in eV, where the level is in the gap and the curves give one under 2.5", "methods_and_checks": ["DFT, in supercells of 120 to 224 sites, with the screened hybrid HSE06, r²SCAN with 1/ε∞ of exact exchange (DD-r²SCAN), the middle-range hybrid HISS and plain r²SCAN. Each has its own band edges and its own curves, along the line between the two charges' minima. A small v is a vacancy. These missed their lab check: half of 16 in HSE06 were 0.12 to 2.3 eV where the measured activation energy is under 0.09, so a high one doesn't show that the real capture is slow."], "members": [{"member": "(+2/+1)", "note": "HSE06's, DD-r²SCAN's and HISS's rest on an extended curve.", "HSE06": 0.02, "DD-r²SCAN": 0.09, "r²SCAN": 0.01}, {"member": "(+1/0)", "HSE06": 0.08, "DD-r²SCAN": 0.01, "HISS": 0.0}]}, {"quantity": "the classical barrier to capturing a hole, in eV, where the level is in the gap and the curves give one under 2.5", "methods_and_checks": ["DFT, in supercells of 120 to 224 sites, with the screened hybrid HSE06, r²SCAN with 1/ε∞ of exact exchange (DD-r²SCAN), the middle-range hybrid HISS and plain r²SCAN. Each has its own band edges and its own curves, along the line between the two charges' minima. A small v is a vacancy. These missed their lab check: half of 16 in HSE06 were 0.12 to 2.3 eV where the measured activation energy is under 0.09, so a high one doesn't show that the real capture is slow."], "members": [{"member": "(+2/+1)"}, {"member": "(+1/0)", "note": "HSE06's, DD-r²SCAN's and HISS's rest on an extended curve."}]}]}